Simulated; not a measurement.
{"formula": "Li2CuP2O7", "space_group": "C2/c", "property": "electric field gradients and quadrupole couplings", "method": {"name": "r²SCAN+U (U = 3 eV on Cu)", "program": "dft", "known_error": "In our tests on 74 crystals, none a known magnet or with a U, 83 quadrupole couplings lay typically 10% from the measured ones, but small ones can be far off, and in four salts with nearly degenerate d orbitals Fe's Mössbauer splittings were mostly 1.6 to 3 times too large."}, "notes": ["The gradients are for atoms at rest. Vzz is the tensor's principal value of largest size. A coupling is the size of eQVzz/h, for the isotope's tabulated quadrupole moment Q (Stone, IAEA, INDC(NDS)-0833, 2021). A site's number counts its element's sites in the structure's order.", "The gradients are those of the magnetic state, whose order, uneven filling of the orbitals or slight distortion can give a site a gradient or an asymmetry that the structure's symmetry forbids. Where it makes a site's atoms differ, the largest is given. An NQR line leaves out the hyperfine field of that order, which would split it.", "The remaining notes are on the crystal's structure and ground state.", "In our tests on ten oxides and oxychlorides of divalent Cu, the gap in r²SCAN with a U missed measured ones by 0.4 eV on average, and was from 1.0 too narrow to 0.4 too wide.", "r²SCAN+U can choose the wrong magnetic order, or give one to a crystal that really has none."], "caution": "Some of these results are doubtful; see the notes after them.", "values": {"sites": {"Li": {"Vzz_1e21_V_per_m2": 0.08, "asymmetry": 0.8, "isotope": "7Li", "quadrupole_coupling_size_MHz": 0.078, "highest_NQR_line_MHz": 0.043}, "Cu": {"Vzz_1e21_V_per_m2": -12.2, "asymmetry": 0.02, "Vzz_axis": "at 88° to its shortest bond (to O)", "isotope": "63Cu", "quadrupole_coupling_size_MHz": 64.8, "highest_NQR_line_MHz": 32.4}, "P": {"Vzz_1e21_V_per_m2": 5.77, "asymmetry": 0.52}, "O1": {"Vzz_1e21_V_per_m2": 11.8, "asymmetry": 0.71, "isotope": "17O", "quadrupole_coupling_size_MHz": 7.33, "highest_NQR_line_MHz": 2.03}, "O2": {"Vzz_1e21_V_per_m2": 9.93, "asymmetry": 0.45, "isotope": "17O", "quadrupole_coupling_size_MHz": 6.15, "highest_NQR_line_MHz": 1.78}, "O3": {"Vzz_1e21_V_per_m2": 9.2, "asymmetry": 0.58, "isotope": "17O", "quadrupole_coupling_size_MHz": 5.69, "highest_NQR_line_MHz": 1.61}, "O4": {"Vzz_1e21_V_per_m2": 8.37, "asymmetry": 0.18, "isotope": "17O", "quadrupole_coupling_size_MHz": 5.18, "highest_NQR_line_MHz": 1.54}}}, "structure": {"cell": {"a": 15.31, "b": 4.875, "c": 8.63, "beta": 114.61}, "sites": [["Li", "8f", 0.1887, 0.141, 0.0511], ["Cu", "4a", 0, 0, 0], ["P", "8f", 0.1013, 0.3676, 0.3135], ["O", "4e", 0, 0.532, 0.25], ["O", "8f", 0.0989, 0.1542, 0.4416], ["O", "8f", 0.1021, 0.2292, 0.1548], ["O", "8f", 0.1793, 0.424, 0.8876]], "relaxed_in": "r²SCAN+U (U = 3 eV on Cu)", "starting_structure": "a calculated one from the Materials Project"}, "ground_state": {"method": "r²SCAN+U", "program": "dft", "energy_above_hull_meV_per_atom": 0, "magnetic_order": "antiferromagnetic"}, "notes_on_the_results": {"notes": ["Among the atoms of Cu, Vzz lies along 2 different directions.", "By Löwdin's projections, Cu's d orbitals hold 9.23 electrons, and dxy + dx²−y² − (dxz + dyz)/2 − dz² is −0.68, with z along the axis of Vzz. These counts move charge from anions to cations, so they compare only between sites with like neighbours, and to about 0.03 electron. A positive imbalance makes Vzz more positive, but uneven p orbitals, which aren't counted, often outweigh it.", "Where the asymmetry is near 1, Vzz's sign and axis say little.", "The remaining notes are on the crystal's structure and ground state.", "Learned potentials relaxed some other structures of this formula and put them higher, and DFT didn't calculate them, so one may still be lower.", "The electrons with a U may settle in several states, and this is the lowest that a search found in this cell."]}, "run_times": {"this_property": ["r²SCAN+U single point with electric field gradients (24 atoms, 160 k-points, spin-polarised): 49 s on 16 vCPUs (AMD EPYC).", "r²SCAN+U single point (24 atoms, 160 k-points, spin-polarised): 65 s on 16 vCPUs (AMD EPYC).", "Together these used 30 vCPU-minutes."]}}